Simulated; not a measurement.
{"formula": "BaCaGaF7", "space_group": "P2/c", "property": "effective masses", "method": {"name": "r²SCAN without spin–orbit coupling or phonons, as the bare bands' conductivity masses, averaged over each edge's carriers at 300 K", "program": "The DFT code and BoltzTraP2 26.3.1", "known_error": "We have no test on bands as narrow as its holes', whose masses depend strongly on the functional, and whose real carriers often hop as small polarons, while in our tests the electrons' masses of 12 semiconductors were 8% off HSE06's."}, "notes": ["A carrier's mass is the harmonic mean over directions.", "The distance to the next band is the least at one k-point, among the states within 0.1 eV of the edge.", "A density-of-states mass gives the effective density of states at 300 K, and can lie under the conductivity mass where a band isn't parabolic.", "Values are capped at 50 mₑ. A heavier mass is only rough, and the interpolation's noise can make it far too light.", "The remaining notes are on the crystal's structure and ground state.", "The gap of a halide in r²SCAN is typically 25 to 35% too narrow, by our tests."], "values": {"electron_mass_mₑ": 0.58, "electron_masses_by_direction_mₑ": {"at 5° from c": 0.6, "across that direction": 0.57}, "electron_density_of_states_mass_mₑ": 0.57, "effective_density_of_conduction_states_at_300_K_per_cm3": 1.1e+19, "conduction_bottom_at": "Γ", "distance_to_the_next_conduction_band_eV": 0.18, "hole_mass_mₑ": 37, "hole_masses_by_direction_mₑ": {"along a": 21, "along b": 31, "normal to the ab plane": "over 50"}, "hole_density_of_states_mass_mₑ": 15, "effective_density_of_valence_states_at_300_K_per_cm3": 1.4e+21, "valence_top_at": "Γ", "distance_to_the_next_valence_band_eV": 0.0}, "structure": {"cell": {"a": 5.4, "b": 5.417, "c": 19.563, "beta": 103.68}, "sites": [["Ba", "4g", 0.1806, 0.2389, 0.4318], ["Ca", "2e", 0, 0.676, 0.25], ["Ca", "2f", 0.5, 0.2061, 0.25], ["Ga", "4g", 0.3203, 0.2268, 0.6193], ["F", "4g", 0.004, 0.2834, 0.942], ["F", "4g", 0.1525, 0.0255, 0.6773], ["F", "4g", 0.2325, 0.3688, 0.309], ["F", "4g", 0.2537, 0.4936, 0.6751], ["F", "4g", 0.3405, 0.0562, 0.064], ["F", "4g", 0.3756, 0.1317, 0.8163], ["F", "4g", 0.4699, 0.4102, 0.5611]], "relaxed_in": "r²SCAN", "starting_structure": "a calculated one from the Materials Project"}, "ground_state": {"method": "r²SCAN", "program": "dft", "energy_above_hull_meV_per_atom": 0, "magnetic_order": "none"}, "notes_on_the_results": {"notes": ["Holes, whose edge lies at Γ: 20.7 mₑ along a, 31.4 along b and 540 normal to the ab plane, with a harmonic mean of 36.6. Their density-of-states mass, with all bands and valleys, is 14.6 mₑ. At the edge's own wavevector, the next band lies 0.01 eV lower. Among the states within 0.1 eV of the edge, that vertical distance falls to zero."]}, "run_times": {"this_property": ["r²SCAN single point with band energies, 6 runs (40 atoms, 18 k-points): from 14 s (bands at 33 k-points) to 2.0 min (bands at 320 k-points) on 16 vCPUs (AMD EPYC), summing to 5.8 min.", "BoltzTraP2, band interpolation and Boltzmann transport (40 atoms, 14 bands, 310 irreducible k-points): 19 s on 4 vCPUs (AMD EPYC).", "Together these used 94 vCPU-minutes."]}}